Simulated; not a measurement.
{"formula": "Nb2Co2Al", "space_group": "P4/mbm", "property": "orbital make-up of the electronic states", "method": {"name": "r²SCAN, with Löwdin's projections of the states", "program": "our DFT code", "known_error": "In our tests on 61 crystals, our DFT code and VASP agreed within 0.05 eV on a centre and 1 point on a share nine times in ten, but another choice of orbitals often changes a share by 10 to 60% of itself, and typically moves a centre by 0.1 eV, or by 0.3 for an early metal's d and 0.7 for a metal's p."}, "notes": ["Our DFT code projects the states on free atoms' orbitals, made orthogonal by Löwdin's method, and our own script averages over energy, so counts and shares are approximate.", "A shell's centre is the mean energy of the middle 80% of its filled states, over all its element's atoms, and its marks are the means around their 10% and 90% points. Its count includes its share of the bonds, so a formally empty shell has one too.", "Energies are from the Fermi level, and states are counted down to −12 eV, or −17 for Nb 4d and Al 3p. A shell may have gaps between its marks, so its centre is a mean and needn't be a level. Weight in a distant band can pull a mark far out, and the centre too.", "Densities of states are of both spins, and are converged to about 5%, except beside narrow peaks and in dips. Those at the Fermi level are averaged over about 0.1 eV, so beside a steep edge they take in its tail.", "The rest of the states lies in shells that aren't named, such as most elements' outer s, or in no orbital, as between the atoms. Most metals' empty p shells aren't projected on, so their neighbours' counts and shares take in part of that weight.", "The remaining notes are on the crystal's structure and ground state.", "r²SCAN puts the magnetic metals Cr, Fe and Co too low in energy beside many of their compounds, so one that has been made can seem unstable, most of all where that element is among its competing phases.", "r²SCAN can give a metal moments that are too large, or that the real one lacks, and can choose the wrong order."], "structure": {"cell": {"a": 6.853, "c": 3.089}, "sites": [["Nb", "4g", 0.1713, 0.6713, 0], ["Co", "4h", 0.3706, 0.8706, 0.5], ["Al", "2b", 0, 0, 0.5]], "relaxed_in": "r²SCAN", "starting_structure": "a calculated one from the Alexandria database"}, "values": {"filled_shells": {"Nb 4d": {"electrons_per_atom": 4.4, "centre_eV": -2.82, "lower_mark_eV": -5.0, "upper_mark_eV": -0.8}, "Co 3d": {"electrons_per_atom": 7.8, "centre_eV": -2.38, "lower_mark_eV": -4.0, "upper_mark_eV": -0.9}, "Al 3p": {"electrons_per_atom": 2.3, "centre_eV": -3.3, "lower_mark_eV": -6.0, "upper_mark_eV": -0.7}}, "states_at_the_fermi_level_per_eV_per_atom": 0.48, "mean_states_per_eV_per_atom_in_ranges_from_the_fermi_level": {"−1.5 to 0 eV": 0.92, "−0.3 to 0 eV": 0.47, "0 to 0.3 eV": 0.47, "0 to 1.5 eV": 0.84}, "shares_at_the_fermi_level_percent": {"Nb 4d": 42, "Co 3d": 35, "Al 3p": 11, "the rest": 12}, "states_at_the_fermi_level_per_eV_per_atom_of_its_element": {"Nb 4d": 0.51, "Co 3d": 0.42, "Al 3p": 0.27}}, "ground_state": {"method": "r²SCAN", "program": "our DFT code", "energy_above_hull_meV_per_atom": 154, "magnetic_order": "antiferromagnetic"}, "notes_on_the_results": {"notes": ["Within 1.5 eV of the Fermi level the density of states, per eV and atom and averaged over about 0.1 eV, is highest (1.76) at the lower end of that range. Within 1.5 eV of the Fermi level it is lowest (0.45) at −0.15 eV."]}, "run_times": {"this_property": ["Our DFT code, r²SCAN single point with density of states (10 atoms, 300 k-points, 2,100-point k-mesh for the density of states, spin-polarised): 60 s on 16 vCPUs (Intel Xeon)."]}}